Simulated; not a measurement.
{"material": "TaMoN on β-Ga₂O₃(100)", "family": "contacts to zinc oxide and gallium oxide", "design": {"semiconductor": "beta-Ga2O3", "face": "(100)", "contact": "TaMoN"}, "name": "TaMoN on β-Ga₂O₃(100)", "semiconductor": "beta-Ga2O3", "semiconductor_face": "(100)", "contact": "TaMoN", "contact_structure": "relaxed from COD 1525430", "contact_space_group": "P4/nmm", "spin": "none, so any magnetic order is left out", "terminating_element": null, "segregated_element": null, "method": "Periodic cells of alternating semiconductor and contact, each with two interfaces and its own orientation of the contact, which takes the strain. The learned potential PET-MAD chose each cell's endings and arrangement. The DFT code then relaxed all but the semiconductor's middle in r²SCAN (PAW, 480 eV). A barrier joins r²SCAN's Fermi level to the bulk's HSE06 band edges through the electrostatic potential in that middle. It and the interface energy are means of the cell's two interfaces. The interface energy is against the bulk semiconductor and the strained contact, whose strain energy is the learned potential's, at the chemical potentials given, which are in the middle of any range that is left free, and against the pure element for any added atoms. That with no reservoir has each cell at the potentials that favour it least, of those that the two crystals allow. A relaxation has settled once its forces are under 0.12 eV/Å and the next step promises under 0.03 eV, or once they are under 0.35 eV/Å and two steps have gained under 0.03 eV.", "check_against_measurements": {"summary": "This method failed its comparison with measurements on such contacts. Against published electron barriers of 28 contacts on ZnO and β-Ga₂O₃, it was 0.57 eV off (root mean square), and 0.28 eV too low on average. The difference between two contacts was 0.75 eV off, which is worse than the 0.25 eV of predicting none, as it makes barriers vary with the metal far more than measured ones do. Compounds and interface energies are unchecked. That comparison came before the search was made to favour stoichiometric faces, and a rerun of most of its cases was still worse than predicting none. The calculated gaps of ZnO and β-Ga₂O₃ are only 2.50 and 4.19 eV, against a measured 3.35 (as quoted in Allen's thesis, University of Canterbury, 2008) and 4.88 (as quoted by Mock et al., Physical Review B 96, 245205, 2017), so hole barriers are probably too low. So these values are this method's, and aren't known to be a real contact's.", "properties": {}}, "notes": ["every interface is clean and at 0 K; the search lets the outer 3 to 4 Å of each crystal mix, which for a reactive metal can take up most or all of the contact, as that may be only 11 Å thick", "the search is short and can miss the lowest arrangement, and the barriers have no image lowering or band bending", "the k-mesh is shifted to leave out the zone's centre, so states at a band's very edge aren't sampled; a negative barrier means that the Fermi level lies in the band, and its size is rough", "in choosing the cells, any more or less O than a stoichiometric face has was priced at whichever end of the semiconductor's range of chemical potentials favours it least"], "caution": "Some of these results are doubtful; see the notes after them.", "electron_barrier_eV": 0.35, "hole_barrier_eV": 3.84, "hse06_band_gap_eV": 4.19, "interface_energy_J_per_m2": -1.94, "interface_energy_with_no_reservoir_J_per_m2": 1.25, "values_are": "means over the cells", "cells_without_a_result": 0, "barrier_standard_error_eV": 0.27, "barrier_standard_error_is": "from the 0.27 eV by which such a contact's cells usually scatter", "chemical_potentials_against_the_elements_eV": {"Ga": -2.61, "O": -1.74, "Ta": -0.89, "Mo": -0.89, "N": -0.89}, "cells": [{"contact_face": "(001)", "contact_strains_percent": [-1.3, -5.6], "area_angstrom2": 35.3, "formula": "Ga32Mo16N24O52Ta24", "electron_barrier_eV": 0.35, "hole_barrier_eV": 3.84, "interface_energy_J_per_m2": -1.94, "k_mesh": [6, 4, 1], "largest_force_eV_per_angstrom": 0.057, "relaxation_settled": true, "thickest_mixed_layer_angstrom": 0.0, "contact_atoms": 64, "contact_atoms_over_3.6_angstrom_from_the_semiconductors": 48, "structure_from_the_learned_potential": {"lattice_angstrom": [[0.0, 5.808, 0.0], [-6.077, 0.0, 0.0], [1.516, 1.534, 46.979]], "species": ["Ta", "Ta", "Ta", "Ta", "N", "N", "N", "N", "N", "N", "N", "N", "Ta", "Ta", "Ta", "Ta", "O", "O", "O", "O", "Ga", "O", "O", "O", "O", "Ga", "Ga", "Ga", "Ga", "O", "O", "O", "O", "Ga", "Ga", "Ga", "Ga", "O", "O", "O", "O", "O", "O", "O", "O", "Ga", "Ga", "Ga", "Ga", "O", "O", "O", "O", "Ga", "Ga", "Ga", "Ga", "O", "O", "O", "O", "O", "O", "O", "O", "Ga", "Ga", "Ga", "Ga", "O", "O", "O", "O", "Ga", "Ga", "Ga", "Ga", "O", "O", "O", "O", "O", "O", "O", "O", "Ga", "Ga", "Ga", "Ga", "O", "O", "O", "O", "Ga", "Ga", "Ga", "O", "O", "O", "O", "Ta", "Ta", "Ta", "Ta", "N", "N", "N", "N", "N", "N", "N", "N", "Ta", "Ta", "Ta", "Ta", "Mo", "Mo", "Mo", "Mo", "Mo", "Mo", "Mo", "Mo", "Ta", "Ta", "Ta", "Ta", "N", "N", "N", "N", "N", "N", "N", "N", "Ta", "Ta", "Ta", "Ta", "Mo", "Mo", "Mo", "Mo", "Mo", "Mo", "Mo", "Mo"], "cartesian_positions_angstrom": [[-1.516, 4.262, -17.867], [-4.554, 1.367, -17.864], [-4.555, 4.262, -17.861], [-1.517, 1.367, -17.855], [-6.075, 5.717, -17.556], [-3.033, 5.717, -17.554], [0.0, 2.816, -17.557], [-3.032, 2.816, -17.556], [-4.554, 4.259, -15.569], [-1.515, 1.375, -15.545], [-4.553, 1.373, -15.56], [-1.513, 4.253, -15.492], [-3.028, 5.702, -15.156], [-0.004, 5.705, -15.157], [-3.036, 2.826, -15.083], [0.005, 2.824, -15.082], [-3.208, 0.032, -13.366], [-5.908, 0.033, -13.366], [-3.215, 2.7, -13.282], [-5.897, 2.702, -13.28], [-4.557, 1.276, -12.825], [-1.519, 4.301, -10.988], [-1.519, 1.753, -10.995], [-4.557, 1.539, -11.012], [-4.558, 4.143, -10.942], [-0.068, 3.04, -10.784], [-2.972, 3.039, -10.783], [-1.518, 0.128, -10.102], [-4.556, 5.738, -9.966], [-3.014, 0.064, -9.02], [-0.022, 0.064, -9.021], [-6.074, 2.898, -8.882], [-3.042, 2.898, -8.882], [-1.52, 2.937, -7.834], [-4.558, 2.927, -7.83], [-3.03, 5.756, -7.043], [-0.008, 5.756, -7.043], [-4.557, 4.562, -7.023], [-1.518, 4.545, -6.98], [-4.557, 1.34, -6.89], [-1.519, 1.343, -6.89], [-3.039, 0.154, -5.061], [0.002, 0.154, -5.061], [-3.038, 2.77, -4.931], [0.0, 2.77, -4.931], [-1.519, 1.561, -4.864], [-4.557, 1.561, -4.864], [-3.038, 4.38, -4.054], [0.0, 4.38, -4.054], [-1.519, 4.423, -3.02], [-4.557, 4.423, -3.02], [-1.519, 1.426, -2.931], [-4.557, 1.426, -2.931], [0.0, 1.469, -1.897], [-3.038, 1.469, -1.897], [-1.519, 4.288, -1.087], [-4.557, 4.288, -1.087], [0.0, 3.079, -1.02], [-3.038, 3.079, -1.02], [0.0, 5.69, -0.913], [-3.038, 5.69, -0.913], [-1.519, 4.504, 0.913], [-4.557, 4.504, 0.913], [-1.519, 1.308, 1.02], [-4.557, 1.308, 1.02], [0.0, 0.099, 1.087], [-3.038, 0.099, 1.087], [-1.519, 2.918, 1.897], [-4.557, 2.918, 1.897], [0.0, 2.961, 2.931], [-3.038, 2.961, 2.931], [0.0, 5.772, 3.02], [-3.038, 5.772, 3.02], [-4.557, 0.006, 4.054], [-1.519, 0.006, 4.054], [0.0, 2.826, 4.864], [-3.038, 2.826, 4.864], [-4.557, 1.616, 4.931], [-1.519, 1.616, 4.931], [-4.557, 4.234, 5.062], [-1.518, 4.235, 5.07], [-3.045, 3.053, 6.907], [-6.069, 3.053, 6.908], [-3.045, 5.627, 7.046], [-6.071, 5.627, 7.048], [-4.558, 4.434, 7.027], [-1.52, 4.436, 7.041], [-2.97, 1.457, 7.872], [-0.066, 1.457, 7.874], [-4.556, 1.469, 8.902], [-1.519, 1.516, 8.926], [-4.557, 4.318, 9.047], [-1.52, 4.356, 9.105], [-6.069, 4.342, 10.052], [-3.046, 4.343, 10.053], [-4.552, 1.448, 10.718], [-5.892, 5.835, 11.216], [-3.221, 5.835, 11.219], [-3.218, 2.86, 11.228], [-5.892, 2.86, 11.226], [-0.017, 5.775, 13.173], [-3.025, 5.762, 13.178], [-0.02, 2.922, 13.183], [-3.022, 2.934, 13.185], [-1.512, 4.351, 13.395], [-4.554, 1.445, 13.408], [-1.521, 1.442, 13.463], [-4.562, 4.349, 13.517], [-3.036, 5.797, 15.425], [-0.002, 5.799, 15.426], [-3.037, 2.895, 15.426], [-6.077, 2.894, 15.427], [-4.557, 1.442, 15.755], [-1.518, 4.346, 15.768], [-1.52, 1.442, 15.772], [-4.558, 4.348, 15.784], [-0.003, 2.893, 17.656], [-3.044, 2.893, 17.655], [-0.003, 5.8, 17.656], [-3.044, 5.8, 17.655], [-4.562, 4.346, 19.226], [-1.523, 4.346, 19.23], [-4.562, 1.442, 19.232], [-1.523, 1.442, 19.227], [-6.077, 2.895, 21.098], [-3.038, 2.895, 21.098], [-6.077, 5.799, 21.098], [-3.038, 5.799, 21.098], [-4.557, 4.347, 21.456], [-1.519, 4.347, 21.457], [-4.557, 1.443, 21.458], [-1.519, 1.443, 21.456], [-6.078, 2.896, 23.41], [-3.039, 2.896, 23.409], [-6.078, 5.8, 23.409], [-3.039, 5.8, 23.41], [-4.559, 4.348, 23.766], [-1.521, 4.348, 23.766], [-4.559, 1.444, 23.765], [-1.521, 1.444, 23.765], [-0.005, 2.894, 25.642], [-3.043, 2.894, 25.642], [-0.005, 5.8, 25.641], [-3.043, 5.799, 25.643], [-4.562, 4.346, 27.205], [-1.524, 4.346, 27.206], [-4.562, 1.444, 27.209], [-1.524, 1.444, 27.21]]}, "structure_relaxed_in_r2scan": {"lattice_angstrom": [[0.0, 5.808, 0.0], [-6.077, 0.0, 0.0], [1.521, 1.529, 46.756]], "species": ["Ta", "Ta", "Ta", "Ta", "N", "N", "N", "N", "N", "N", "N", "N", "Ta", "Ta", "Ta", "Ta", "O", "O", "O", "O", "Ga", "O", "O", "O", "O", "Ga", "Ga", "Ga", "Ga", "O", "O", "O", "O", "Ga", "Ga", "Ga", "Ga", "O", "O", "O", "O", "O", "O", "O", "O", "Ga", "Ga", "Ga", "Ga", "O", "O", "O", "O", "Ga", "Ga", "Ga", "Ga", "O", "O", "O", "O", "O", "O", "O", "O", "Ga", "Ga", "Ga", "Ga", "O", "O", "O", "O", "Ga", "Ga", "Ga", "Ga", "O", "O", "O", "O", "O", "O", "O", "O", "Ga", "Ga", "Ga", "Ga", "O", "O", "O", "O", "Ga", "Ga", "Ga", "O", "O", "O", "O", "Ta", "Ta", "Ta", "Ta", "N", "N", "N", "N", "N", "N", "N", "N", "Ta", "Ta", "Ta", "Ta", "Mo", "Mo", "Mo", "Mo", "Mo", "Mo", "Mo", "Mo", "Ta", "Ta", "Ta", "Ta", "N", "N", "N", "N", "N", "N", "N", "N", "Ta", "Ta", "Ta", "Ta", "Mo", "Mo", "Mo", "Mo", "Mo", "Mo", "Mo", "Mo"], "cartesian_positions_angstrom": [[-1.519, 4.257, -17.562], [-4.557, 1.369, -17.597], [-4.557, 4.256, -17.589], [-1.519, 1.367, -17.584], [-6.075, 5.716, -17.239], [-3.039, 5.716, -17.238], [-0.001, 2.811, -17.212], [-3.037, 2.811, -17.212], [-4.557, 4.248, -15.289], [-1.519, 1.368, -15.261], [-4.557, 1.37, -15.294], [-1.519, 4.248, -15.164], [-3.021, 5.697, -15.008], [-0.017, 5.697, -15.008], [-3.03, 2.819, -14.925], [-0.008, 2.819, -14.925], [-3.201, 0.026, -13.193], [-5.914, 0.026, -13.193], [-3.214, 2.693, -13.081], [-5.9, 2.693, -13.081], [-4.557, 1.242, -12.705], [-1.519, 4.293, -10.961], [-1.519, 1.739, -10.943], [-4.557, 1.54, -10.902], [-4.557, 4.156, -10.893], [-0.063, 3.032, -10.833], [-2.975, 3.032, -10.833], [-1.519, 0.114, -10.084], [-4.557, 5.724, -9.912], [-3.006, 0.052, -8.979], [-0.032, 0.052, -8.979], [-6.078, 2.914, -8.885], [-3.036, 2.914, -8.885], [-1.519, 2.938, -7.851], [-4.557, 2.925, -7.858], [-3.027, 5.747, -7.036], [-0.012, 5.747, -7.036], [-4.557, 4.551, -6.998], [-1.519, 4.531, -6.938], [-4.557, 1.34, -6.875], [-1.519, 1.346, -6.867], [-3.04, 0.16, -5.039], [0.002, 0.16, -5.039], [-3.038, 2.77, -4.931], [0.0, 2.77, -4.931], [-1.519, 1.561, -4.864], [-4.557, 1.561, -4.864], [-3.038, 4.38, -4.054], [0.0, 4.38, -4.054], [-1.519, 4.423, -3.02], [-4.557, 4.423, -3.02], [-1.519, 1.426, -2.931], [-4.557, 1.426, -2.931], [0.0, 1.469, -1.897], [-3.038, 1.469, -1.897], [-1.519, 4.288, -1.087], [-4.557, 4.288, -1.087], [0.0, 3.079, -1.02], [-3.038, 3.079, -1.02], [0.0, 5.69, -0.913], [-3.038, 5.69, -0.913], [-1.519, 4.504, 0.913], [-4.557, 4.504, 0.913], [-1.519, 1.308, 1.02], [-4.557, 1.308, 1.02], [0.0, 0.099, 1.087], [-3.038, 0.099, 1.087], [-1.519, 2.918, 1.897], [-4.557, 2.918, 1.897], [0.0, 2.961, 2.931], [-3.038, 2.961, 2.931], [0.0, 5.772, 3.02], [-3.038, 5.772, 3.02], [-4.557, 0.006, 4.054], [-1.519, 0.006, 4.054], [0.0, 2.826, 4.864], [-3.038, 2.826, 4.864], [-4.557, 1.616, 4.931], [-1.519, 1.616, 4.931], [-4.557, 4.223, 5.026], [-1.519, 4.224, 5.034], [-3.045, 3.047, 6.869], [-6.069, 3.048, 6.87], [-3.039, 5.626, 6.977], [-6.074, 5.625, 6.978], [-4.556, 4.433, 7.028], [-1.519, 4.43, 7.049], [-2.976, 1.442, 7.845], [-0.062, 1.442, 7.845], [-4.558, 1.461, 8.846], [-1.519, 1.495, 8.875], [-4.557, 4.322, 8.997], [-1.519, 4.352, 9.071], [-6.06, 4.341, 10.044], [-3.054, 4.34, 10.043], [-4.557, 1.442, 10.678], [-5.883, 5.842, 11.164], [-3.23, 5.844, 11.164], [-3.229, 2.842, 11.171], [-5.884, 2.845, 11.171], [-0.012, 5.788, 13.172], [-3.025, 5.783, 13.171], [-0.013, 2.9, 13.175], [-3.025, 2.904, 13.175], [-1.517, 4.344, 13.229], [-4.556, 1.44, 13.337], [-1.518, 1.44, 13.332], [-4.557, 4.344, 13.393], [-3.045, 5.802, 15.364], [0.009, 5.802, 15.365], [-3.045, 2.886, 15.366], [-6.067, 2.886, 15.367], [-4.555, 1.44, 15.743], [-1.517, 4.344, 15.664], [-1.519, 1.44, 15.716], [-4.556, 4.344, 15.733], [-0.003, 2.896, 17.581], [-3.032, 2.896, 17.581], [-0.003, 5.792, 17.58], [-3.032, 5.792, 17.581], [-4.556, 4.344, 19.237], [-1.518, 4.344, 19.247], [-4.556, 1.44, 19.239], [-1.518, 1.44, 19.238], [-6.074, 2.892, 21.118], [-3.038, 2.892, 21.118], [-6.074, 5.796, 21.119], [-3.038, 5.796, 21.118], [-4.556, 4.344, 21.475], [-1.518, 4.344, 21.475], [-4.556, 1.44, 21.475], [-1.518, 1.44, 21.474], [-6.075, 2.892, 23.407], [-3.037, 2.892, 23.406], [-6.075, 5.796, 23.407], [-3.037, 5.796, 23.407], [-4.556, 4.344, 23.772], [-1.518, 4.344, 23.771], [-4.556, 1.44, 23.772], [-1.518, 1.44, 23.771], [0.001, 2.892, 25.648], [-3.037, 2.892, 25.647], [0.001, 5.796, 25.644], [-3.037, 5.795, 25.649], [-4.558, 4.344, 27.308], [-1.515, 4.344, 27.308], [-4.557, 1.438, 27.307], [-1.516, 1.438, 27.308]]}}], "notes_on_the_results": {"notes": ["in cell 1 the two interfaces together hold much more O than the semiconductor's formula gives, as the search could add and remove atoms; a real contact with less O to draw on could have another barrier", "a negative interface energy may mean that the two crystals gain by reacting, or may come from where a free chemical potential was put in its range. The barrier is that of the arrangements found, and another search could give a different one", "the search could add or remove atoms at the chemical potentials given, as if from a reservoir, and the interface energy includes what that gained; had the two crystals been their only source, with pure elements left over, the same cells would give 1.25 J/m², or less if those elements reacted in turn", "the valence edge is the highest level on the k-mesh, without spin–orbit coupling, so the gap and the hole barrier may be a little over this method's converged values"]}, "run_times": ["structure search with the learned potential PET-MAD (148 atoms): 616 s on 16 vCPUs (AMD EPYC).", "r²SCAN relaxation (148 atoms): 397 s on 16 vCPUs (AMD EPYC).", "r²SCAN single point (148 atoms): 888 s on 16 vCPUs (AMD EPYC)."]}